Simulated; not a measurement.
{"formula": "BiTeS", "space_group": "C2/m", "property": "Bader charges", "method": {"name": "r²SCAN+rVV10, with Bader's analysis of the density", "program": "our DFT code", "known_error": "In our tests on over 100 crystals, our DFT code's and VASP's mean charges of an element differed by 0.01 e in the median, and by about 0.3 e at most, in perchlorates, where our DFT code's match a calculation with all the electrons."}, "notes": ["A Bader charge is not an oxidation state: in a salt it's usually smaller, and in an alloy it also counts how the atoms share the space.", "Our own script averages the atoms' charges, and gives any maximum of the density on a bond between two like atoms of a non-metal or metalloid to those atoms.", "Electrons between the atoms, as in an electride, count as an atom's unless the density has a maximum there.", "The values leave out spin–orbit coupling."], "caution": "The crystal's structure or ground state is in some doubt; see the notes after the results.", "structure": {"cell": {"a": 15.27, "b": 4.266, "c": 5.858, "beta": 107}, "sites": [["Bi", "4i", 0.161, 0, 0.2552], ["Te", "4i", 0.4886, 0, 0.7267], ["S", "4i", 0.214, 0, 0.7156]], "relaxed_in": "r²SCAN+rVV10", "starting_structure": "a calculated one from the Alexandria database"}, "values": {"mean_charges_e": {"Bi": 1.18, "Te": -0.3, "S": -0.87}, "mean_basin_volumes_Å3": {"Bi": 24.8, "Te": 37.1, "S": 29.4}}, "ground_state": {"method": "r²SCAN+rVV10", "program": "our DFT code", "energy_above_hull_meV_per_atom": 53, "magnetic_order": "none"}, "notes_on_the_results": {"notes": ["The remaining notes are on the crystal's structure and ground state.", "The ground state's bands, in r²SCAN+rVV10, touch or overlap only slightly, and that functional can close a real gap.", "Spin–orbit coupling takes the ground state's density of states at the Fermi level from 0.05 to 0.07 per eV per atom."]}, "run_times": {"this_property": ["Our DFT code, r²SCAN+rVV10 single point with Bader charges (6 atoms, 540 k-points): 8 s on 16 vCPUs (AMD EPYC)."]}}